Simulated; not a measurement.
{"formula": "Sm2O3", "space_group": "C2/m", "property": "relaxed structure and ground state", "method": {"name": "BLYP", "program": "our DFT code", "in_general": "The crystal is relaxed with density functional theory in our DFT code, a plane-wave PAW code, using BLYP, a GGA functional, with spin. DFT starts from a learned potential's guess (PET-MAD or PET-OMat) where that lies near the starting structure, and from the starting structure too where the guess goes far. A few collinear magnetic orders are tried wherever a moment survives, and the relaxation keeps the starting symmetry unless such an order lowers it. All this is at 0 K, for perfectly ordered crystals, without zero-point energy, spin–orbit coupling, a Hubbard U or long-range dispersion forces.", "caveats": ["Holding 4f in the core can leave false steps in formation energy against La and Lu, which keep it in the valence. We haven't measured them in BLYP. A frozen 4f shell overstates the lanthanides' contraction. In our r²SCAN tests against measured cells, insulators' volumes were typically 2% too large with Pr or Nd and 1 to 2% too small with Dy to Tm, against 0.5% too large with Y, La or Lu.", "Our PAW files hold the 4f electrons of Sm in the core, as those of a trivalent ion, so its 4f moments and levels are left out unless a method treats that shell by name."]}, "notes": ["Sm is calculated as trivalent, with its 4f electrons held in the core, so their moment and levels are left out. Its PAW file is pslibrary's, regenerated by Quantum ESPRESSO 7.5's atomic code with an added f projector that was set by agreement with VASP.", "Holding 4f in the core can leave false steps in formation energy against La and Lu, which keep it in the valence. We haven't measured them in BLYP. A frozen 4f shell overstates the lanthanides' contraction. In our r²SCAN tests against measured cells, insulators' volumes were typically 2% too large with Pr or Nd and 1 to 2% too small with Dy to Tm, against 0.5% too large with Y, La or Lu."], "values": {"volume_Å3_per_atom": 15.8, "density_g_per_cm3": 7.33, "formation_energy_eV_per_atom": -3.527, "band_gap_eV": 3.77, "least_direct_gap_eV": 3.92, "magnetic_order_without_4f_moments": "none"}, "structure": {"cell": {"a": 14.639, "b": 3.655, "c": 9.01, "beta": 100.53}, "sites": [["Sm", "4i", 0.1346, 0, 0.4895], ["Sm", "4i", 0.1919, 0, 0.1378], ["Sm", "4i", 0.4679, 0, 0.1863], ["O", "2a", 0, 0, 0], ["O", "4i", 0.0287, 0, 0.657], ["O", "4i", 0.2946, 0, 0.377], ["O", "4i", 0.3249, 0, 0.0293], ["O", "4i", 0.3722, 0, 0.7179]], "relaxed_in": "BLYP", "starting_structure": "a measured one from the Crystallography Open Database", "before_relaxation": {"space_group": "C2/m", "cell": {"a": 14.197, "b": 3.627, "c": 8.856, "beta": 99.99}, "sites": [["Sm", "4i", 0.1346, 0, 0.49], ["Sm", "4i", 0.19, 0, 0.1378], ["Sm", "4i", 0.4663, 0, 0.1879], ["O", "2a", 0, 0, 0], ["O", "4i", 0.0259, 0, 0.6562], ["O", "4i", 0.2984, 0, 0.3738], ["O", "4i", 0.325, 0, 0.0265], ["O", "4i", 0.3711, 0, 0.7136]]}}, "measured": ["Measured at an unlisted temperature: a = 14.197 Å, b = 3.627 Å, c = 8.856 Å and β = 99.99° (Schleid and Meyer, Journal of the Less-Common Metals 149, 73, 1989; COD 1530724). The relaxed volume is 5.5% larger. In the measured cell, the relaxed fractional coordinates put every atom within 0.07 Å of its measured place."], "notes_on_the_results": {"notes": ["Relaxed Sm₂O₃: space group C2/m, 15 atoms in the primitive cell, 15.80 Å³ per atom, 7.33 g/cm³", "Neighbours: Sm1 has 7 O at 2.32 to 2.72 Å. Sm2 has 7 O (6 at 2.33 to 2.52 and 1 at 2.86 Å). Sm3 has 6 O (3 at 2.30, 1 at 2.34 and 2 at 2.58 Å) [SmO₆ octahedron, uneven bonds, angles 81 to 107°; 1 more O at 3.31 Å]. O1 has 6 Sm (4 at 2.58 and 2 at 2.86 Å). O2 has 4 Sm (2 at 2.30, 1 at 2.35 and 1 at 2.51 Å). O3 has 4 Sm (2 at 2.32, 1 at 2.39 and 1 at 2.72 Å). O4 has 4 Sm (1 at 2.30, 1 at 2.33 and 2 at 2.35 Å). O5 has 5 Sm (1 at 2.34, 2 at 2.52 and 2 at 2.60 Å). The shortest Sm–Sm distance is 3.42 Å.", "Formation energy: −3.527 eV per atom, from rhombohedral Sm (space group R-3m) and O₂ molecules.", "Magnetism: no moments survive from a start with parallel spins. Sm's 4f moment is left out, since its 4f electrons are held in the core.", "Band gap (BLYP): 3.77 eV, indirect, from Γ to the zone-boundary point k = (1, 0, 0). The least direct gap is 3.92 eV, at a point near k = (0.77, 0, −0.13). Here k is in the reciprocal axes of the conventional cell."]}, "run_times": {"this_calculation": ["Our DFT code, BLYP single point, 2 runs (15 atoms): 16 s (60 k-points, spin-polarised) and 18 s (160 k-points) on 4 vCPUs (Intel Xeon).", "Our DFT code, BLYP relaxation (15 atoms, 60 k-points, 7 steps): 29 s on 4 vCPUs (AMD EPYC).", "Our DFT code, BLYP single point with band energies, 4 runs (15 atoms, 60 k-points): from 6 s (bands at 12 k-points) to 23 s (bands at 88 k-points) on 4 vCPUs, summing to 45 s.", "Together these used 7.2 vCPU-minutes."]}}